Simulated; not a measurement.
{"material": "amorphous Al₆₆Si₂₄Y₁₀ oxide", "family": "amorphous high-κ oxides", "design": {"base": "Al", "second": "Si", "second_percent": 24, "third": "Y", "third_percent": 10, "fourth": null, "fourth_percent": 0, "nitrogen": 0}, "nominal_atomic_percent": {"Al": 25.19, "O": 61.83, "Si": 9.16, "Y": 3.82}, "method": "One cell of this glass, which learned potentials quenched from the melt and DFT then relaxed. One cell's values scatter about the glass's. Springs kept the hot anions from pairing. So fast a quench leaves more disorder than a real glass has, and the composition may really crystallise or unmix. VASP then calculated the cells in r²SCAN+rVV10 at one k-point, without spin. A cell counts as relaxed if no force is over 0.15 eV/Å. A learned potential proposes how the ions follow a strain or a field, and directions in which it slides are pinned. That can leave one cell's modulus a fifth too high. The moduli are Voigt's averages, an upper bound. Neighbours are counted within 1.32 times the cation's usual distance to its three nearest anions, and their means are over the cations. The mean bond length averages each kind of bond's median. The formation energy is from the elements' crystals and molecules, whose runs had their own cutoff and k-meshes, with no correction. The electrons' responses are plain r²SCAN's. The spectrum is of independent electrons on a finer mesh, with the empty bands raised by HSE06's shift. Tauc's line is fitted where α is 30,000 to 200,000 per cm, and no gap is given where it ends well below the cells' lowest transitions. The index is at 633 nm, from ε∞ in a finite field, with that spectrum's dispersion.", "check_against_measurements": {"summary": "Against measurements on dense films and bulk glasses of oxides and oxynitrides, this method's mean error, and its root-mean-square error in a change, were: density 1% low and 5% (45 cases); Young's modulus 18% low and 21% (29 cases); index 1% high and 3% (34 cases); dielectric constant κ 3% low and 37% (76 cases); Tauc gap 13% low and 23% (31 cases, and 1 with no value). Over amorphous materials of all sorts, they were 1% high and 2% for 50 bond lengths, and 1% high and 13% for 53 coordination numbers. No formation energy or thermal conductivity was compared.", "properties": {"density": {"bar": "met", "least_change_taken_as_resolved": "12%"}, "Young's modulus": {"bar": "missed, with an error in a change of 21% (23% among films), against a bar of 11% and 64% for predicting no change", "least_change_taken_as_resolved": "26%"}, "refractive index": {"bar": "missed, with an error in a change of 4.1% among films, against a bar of 3.5% and 19% for predicting no change", "least_change_taken_as_resolved": "7%"}, "dielectric constant κ": {"bar": "missed, with an error in a change of 37% (45% among films), against a bar of 15% and 90% for predicting no change", "least_change_taken_as_resolved": "57%"}, "Tauc gap": {"bar": "missed, with an error in a change of 23%, against a bar of 9% and 39% for predicting no change", "least_change_taken_as_resolved": "26%"}, "mean bond length": {"bar": "missed, with an error in a change of 2.7% among films, against a bar of 2% and 22% for predicting no change", "least_change_taken_as_resolved": "4%"}, "mean coordination number": {"bar": "missed, with an error in a change of 13% (15% among films), against a bar of 10% and 69% for predicting no change", "least_change_taken_as_resolved": "17%"}}}, "atoms_in_the_cell": {"Al": 26, "O": 63, "Si": 9, "Y": 4}, "density_g_per_cm3": 3.072, "youngs_modulus_gpa": 100.505, "mean_coordination": 4.487, "mean_bond_length_angstrom": 1.826, "formation_energy_ev_per_atom": -3.194, "bulk_modulus_gpa": 78.24, "shear_modulus_gpa": 39.079, "failures": [], "structure_from_the_learned_potential": {"cubic_cell_side_angstrom": 10.792, "positions_angstrom": {"Al": [[3.072, 4.158, 1.402], [4.292, 3.876, 7.098], [10.188, 7.975, 4.79], [6.15, 0.122, 1.465], [3.831, 8.9, 1.315], [5.298, 6.867, 7.152], [10.555, 9.454, 8.092], [9.554, 5.266, 9.287], [8.899, 1.068, 7.507], [7.497, 10.377, 9.32], [2.016, 0.704, 8.436], [6.212, 1.334, 6.473], [9.118, 2.615, 4.979], [2.886, 5.564, 8.868], [8.929, 9.705, 2.424], [10.553, 5.361, 4.35], [2.192, 9.681, 3.957], [7.257, 1.518, 3.363], [0.937, 2.059, 0.126], [0.619, 0.305, 5.532], [9.764, 8.244, 10.616], [4.859, 5.995, 0.632], [7.577, 8.082, 4.652], [5.906, 3.059, 1.021], [1.332, 2.163, 3.533], [9.667, 2.945, 1.823]], "O": [[9.853, 4.691, 1.779], [2.331, 7.233, 9.085], [0.224, 4.88, 10.166], [6.673, 0.263, 10.665], [0.562, 2.398, 2.001], [5.759, 2.987, 6.916], [1.937, 0.595, 4.096], [9.366, 9.546, 9.383], [7.605, 0.019, 2.54], [1.52, 9.787, 8.556], [5.892, 1.807, 2.267], [4.289, 7.251, 1.694], [8.683, 7.315, 5.786], [6.469, 6.438, 0.067], [8.441, 3.965, 9.205], [3.549, 1.051, 9.128], [7.411, 1.696, 5.112], [3.628, 9.011, 4.686], [2.629, 2.852, 0.226], [4.218, 5.594, 7.645], [6.125, 8.96, 4.933], [7.029, 7.04, 3.323], [4.904, 0.268, 6.02], [8.931, 9.076, 4.049], [0.808, 8.835, 10.746], [9.852, 5.417, 7.568], [3.344, 5.702, 4.166], [1.044, 4.137, 4.487], [0.919, 1.974, 9.065], [10.468, 6.903, 0.821], [0.424, 6.558, 5.582], [1.516, 5.322, 7.651], [2.875, 3.245, 3.121], [4.938, 4.471, 1.627], [10.538, 10.203, 2.049], [3.202, 3.536, 8.518], [10.063, 6.763, 3.442], [7.286, 0.288, 7.504], [10.105, 10.66, 6.899], [9.927, 2.441, 0.148], [4.669, 8.475, 7.022], [1.68, 1.07, 6.753], [9.404, 2.564, 6.783], [8.687, 2.501, 3.167], [2.206, 9.267, 2.191], [3.091, 3.59, 5.83], [4.961, 9.88, 2.076], [6.854, 8.715, 9.351], [1.529, 0.442, 0.402], [10.709, 1.777, 4.737], [8.549, 1.312, 9.233], [0.037, 7.781, 7.836], [3.55, 5.322, 10.506], [7.642, 3.055, 0.667], [6.718, 6.417, 8.172], [0.703, 9.312, 4.936], [9.157, 4.425, 4.896], [8.753, 6.812, 9.804], [3.385, 9.181, 10.475], [8.597, 8.572, 1.129], [1.678, 5.198, 1.649], [5.976, 6.232, 5.663], [5.154, 2.811, 10.284]], "Si": [[7.123, 7.182, 9.544], [4.827, 9.488, 5.765], [8.516, 2.653, 10.129], [3.69, 2.516, 9.747], [0.359, 6.366, 7.192], [2.138, 8.672, 9.654], [0.302, 5.437, 0.909], [1.052, 9.964, 1.19], [2.715, 4.289, 4.406]], "Y": [[7.83, 5.348, 6.428], [0.941, 3.124, 7.137], [4.878, 7.151, 3.853], [8.424, 6.501, 1.858]]}}, "structure_relaxed_by_dft": {"cubic_cell_side_angstrom": 10.78, "positions_angstrom": {"Al": [[3.07, 4.157, 1.401], [4.29, 3.876, 7.094], [10.183, 7.966, 4.788], [6.148, 0.116, 1.466], [3.825, 8.885, 1.311], [5.294, 6.853, 7.144], [10.536, 9.444, 8.078], [9.547, 5.263, 9.278], [8.888, 1.067, 7.486], [7.498, 10.364, 9.31], [2.01, 0.705, 8.415], [6.198, 1.332, 6.478], [9.112, 2.613, 4.968], [2.879, 5.553, 8.86], [8.914, 9.693, 2.433], [10.549, 5.356, 4.337], [2.198, 9.669, 3.946], [7.238, 1.516, 3.371], [0.934, 2.06, 0.131], [0.621, 0.306, 5.514], [9.745, 8.243, 10.607], [4.858, 5.983, 0.628], [7.573, 8.075, 4.665], [5.902, 3.054, 1.021], [1.328, 2.156, 3.519], [9.639, 2.943, 1.811]], "O": [[9.838, 4.69, 1.768], [2.324, 7.223, 9.076], [0.234, 4.884, 10.153], [6.688, 0.271, 10.661], [0.553, 2.408, 1.992], [5.759, 2.988, 6.92], [1.939, 0.592, 4.077], [9.348, 9.544, 9.373], [7.589, 0.015, 2.553], [1.513, 9.779, 8.541], [5.88, 1.801, 2.263], [4.287, 7.24, 1.688], [8.68, 7.298, 5.787], [6.465, 6.427, 0.064], [8.421, 3.971, 9.199], [3.542, 1.049, 9.111], [7.4, 1.699, 5.119], [3.625, 9.001, 4.685], [2.627, 2.846, 0.229], [4.213, 5.588, 7.643], [6.124, 8.957, 4.945], [7.027, 7.044, 3.325], [4.888, 0.271, 6.028], [8.924, 9.071, 4.06], [0.798, 8.833, 10.728], [9.845, 5.4, 7.555], [3.341, 5.699, 4.155], [1.044, 4.129, 4.486], [0.921, 1.973, 9.058], [10.461, 6.908, 0.819], [0.428, 6.553, 5.573], [1.519, 5.314, 7.64], [2.87, 3.234, 3.113], [4.938, 4.464, 1.629], [10.521, 10.19, 2.053], [3.199, 3.537, 8.511], [10.058, 6.762, 3.434], [7.276, 0.283, 7.496], [10.095, 10.65, 6.881], [9.917, 2.434, 0.138], [4.66, 8.46, 7.025], [1.675, 1.073, 6.736], [9.399, 2.565, 6.772], [8.671, 2.495, 3.165], [2.204, 9.25, 2.184], [3.096, 3.588, 5.826], [4.951, 9.869, 2.075], [6.848, 8.708, 9.343], [1.53, 0.446, 0.411], [10.695, 1.769, 4.716], [8.544, 1.313, 9.211], [0.027, 7.771, 7.838], [3.542, 5.313, 10.498], [7.643, 3.055, 0.679], [6.718, 6.41, 8.157], [0.709, 9.3, 4.926], [9.155, 4.42, 4.883], [8.752, 6.811, 9.789], [3.382, 9.171, 10.461], [8.579, 8.567, 1.135], [1.679, 5.196, 1.66], [5.972, 6.216, 5.654], [5.152, 2.804, 10.276]], "Si": [[7.122, 7.172, 9.53], [4.818, 9.478, 5.77], [8.503, 2.649, 10.113], [3.686, 2.513, 9.736], [0.359, 6.36, 7.182], [2.128, 8.666, 9.641], [0.307, 5.441, 0.912], [1.048, 9.952, 1.192], [2.718, 4.281, 4.401]], "Y": [[7.822, 5.322, 6.423], [0.924, 3.13, 7.13], [4.879, 7.144, 3.85], [8.409, 6.491, 1.858]]}}, "run_times": ["melt and quench on the learned potential PET-MAD-S 1.6 (with VASP's single points, to correct its pressure), 6 runs (97 to 102 atoms): 4,506 to 7,490 s each on 4 vCPUs (AMD EPYC).", "r²SCAN+rVV10 relaxation in VASP, 6 runs (97 to 102 atoms): 192 to 434 s each on 16 vCPUs (AMD EPYC, Intel Xeon).", "r²SCAN response to a field in VASP, 4 runs (97 to 102 atoms): 575 to 1,531 s each on 16 vCPUs (AMD EPYC, Intel Xeon).", "r²SCAN+rVV10 force constants in VASP, 4 runs (97 to 102 atoms): 325 to 659 s each on 16 vCPUs (AMD EPYC).", "r²SCAN+rVV10 elastic constants in VASP, 6 runs (97 to 102 atoms): 473 to 1,046 s each on 16 vCPUs (AMD EPYC, Intel Xeon).", "HSE06 levels in VASP, 4 runs (97 to 102 atoms): 126 to 189 s each on 16 vCPUs (AMD EPYC, Intel Xeon).", "r²SCAN optical spectrum in VASP, 4 runs (97 to 102 atoms): 297 to 599 s each on 16 vCPUs (AMD EPYC, Intel Xeon)."]}